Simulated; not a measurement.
{"formula": "ScZr5C6", "space_group": "C2/m", "property": "relaxed structure and formation energy", "method": {"name": "r²SCAN", "program": "dft", "known_error": "On alloys and other crystals with few anions or none in our tests, it missed measured formation enthalpies by 0.05 eV per atom and volumes by 1.5% on average. Its competing phases and elements may have used any of our builds. Put on one zero, their energies agreed within 0.13 meV per atom in nine of ten, but about one magnetic run in fifty ended in another state."}, "notes": ["A learned potential took the relaxation's first steps, and DFT finished it. No distortion of lower symmetry was looked for, except any that an order of spins or orbitals brings, so the crystal may be unstable against one.", "The hull is built from a list of measured and predicted phases of these elements, in the same method. Most of those were relaxed by a learned potential and then loosely by DFT, which in a few left the potential's cell as it was.", "In our tests the cohesive energies of 22 transition metals missed by 0.4 eV per atom on average, and a compound carries its elements' errors in proportion.", "The states at the Fermi level are averaged over about 0.1 eV.", "A label such as Zr1 counts that element's sites, in the structure's order.", "Our list of phases has no other structure of this formula, so none was compared."], "structure": {"cell": {"a": 5.763, "b": 9.979, "c": 5.761, "beta": 109.49}, "sites": [["Sc", "2a", 0, 0, 0], ["Zr", "2d", 0, 0.5, 0.5], ["Zr", "4g", 0, 0.3331, 0], ["Zr", "4h", 0, 0.1661, 0.5], ["C", "4i", 0.2521, 0, 0.7483], ["C", "8j", 0.2484, 0.3321, 0.7491]], "relaxed_in": "r²SCAN", "before_relaxation": {"source": "a calculated one from the Alexandria database", "space_group": "C2/m", "cell": {"a": 5.774, "b": 10.009, "c": 5.774, "beta": 109.44}, "sites": [["Sc", "2a", 0, 0, 0], ["Zr", "2d", 0, 0.5, 0.5], ["Zr", "4g", 0, 0.3331, 0], ["Zr", "4h", 0, 0.166, 0.5], ["C", "4i", 0.2515, 0, 0.7489], ["C", "8j", 0.2488, 0.3324, 0.7494]]}}, "values": {"formation_energy_eV_per_atom": -0.907, "energy_above_hull_meV_per_atom": 28, "cohesive_energy_eV_per_atom": 7.42, "band_gap_eV": 0.0, "states_at_fermi_level_per_eV_per_atom": 0.24, "unenhanced_sommerfeld_coefficient_mJ_per_K2_per_mol_of_atoms": 0.56, "density_g_per_cm3": 6.09, "volume_Å3_per_atom": 13.01, "magnetic_order": "none", "dimensions_of_bonding": 3, "is_polar": false, "nearest_neighbours_Å": {"Zr–C": 2.34, "Sc–C": 2.37}, "neighbours": {"Sc": "6 C at 2.37 Å and 12 Zr (6 at 3.32 and 6 at 3.33 Å) [ScC₆ octahedron]", "Zr1": "6 C (2 at 2.34 and 4 at 2.36 Å), 10 Zr (4 at 3.32 and 6 at 3.33 Å) and 2 Sc at 3.33 Å [ZrC₆ octahedron]", "Zr2": "6 C at 2.35 Å, 3 Sc (1 at 3.32 and 2 at 3.33 Å) and 9 Zr (2 at 3.32 and 7 at 3.33 Å) [ZrC₆ octahedron]", "Zr3": "6 C (2 at 2.34, 2 at 2.35 and 2 at 2.36 Å), 10 Zr (1 at 3.31, 2 at 3.32 and 7 at 3.33 Å) and 2 Sc at 3.32 Å [ZrC₆ octahedron]", "C1": "5 Zr (1 at 2.34 and 4 at 2.35 Å) and 1 Sc at 2.37 Å", "C2": "5 Zr (1 at 2.34, 2 at 2.35 and 2 at 2.36 Å) and 1 Sc at 2.37 Å"}, "lowest_mixture_of_other_formulas": [{"formula": "ZrC", "space_group": "Fm-3m", "share_of_atoms": 0.833, "formation_energy_eV_per_atom": -1.003, "structure_is_from": "the Materials Project"}, {"formula": "Sc15C19", "space_group": "P4/mnc", "share_of_atoms": 0.091, "formation_energy_eV_per_atom": -0.563, "structure_is_from": "the Materials Project"}, {"formula": "Sc4C3", "space_group": "I-43d", "share_of_atoms": 0.075, "formation_energy_eV_per_atom": -0.641, "structure_is_from": "the Materials Project"}], "energy_above_that_mixture_meV_per_atom": 28}, "notes_on_the_results": {"notes": ["Through its 6 C, Sc shares edges with 12 Zr, and corners with 6 Zr. Through their 6 C, Zr1 and Zr3 each share edges with 2 Sc and 10 Zr, and corners with 2 Sc and 4 Zr (Zr–C–Zr 179°). Through its 6 C, Zr2 shares edges with 3 Sc and 9 Zr, and corners with 6 Zr (Zr–C–Zr 179°).", "The formation energy is relative to hcp Sc (ferromagnetic in r²SCAN, unlike the real metal; the moments lower that metal by about 40 meV per Sc atom), ω-Zr (lower in r²SCAN than its usual form) and graphite.", "No lower state came from starting with parallel spins."]}, "run_times": {"relaxation_and_ground_state": ["The learned potential PET-MAD, first guess at the structure, which DFT may not use (12 atoms): 10 s on 4 vCPUs (Intel Xeon).", "r²SCAN single point, 2 runs (12 atoms): 10 s (4×4×4 k-mesh, spin-polarised) and 16 s (6×6×6 k-mesh, light settings) on 4 vCPUs.", "r²SCAN single point, 3 runs (12 atoms): from 8 s (6×6×6 k-mesh, spin-polarised, light settings) to 11 s (576 k-points) on 16 vCPUs (AMD EPYC), summing to 27 s.", "r²SCAN relaxation, 2 runs (12 atoms): 15 s (294 k-points, 5 steps) and 15 s (576 k-points, 4 steps) on 16 vCPUs (AMD EPYC).", "r²SCAN single point with band energies (12 atoms, 288 k-points, bands at 454 k-points): 21 s on 16 vCPUs (AMD EPYC).", "Together these used 23 vCPU-minutes."]}}